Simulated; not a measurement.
{"formula": "C4H5N3I2", "space_group": "P-1", "property": "orbital make-up of the electronic states", "method": {"name": "r²SCAN+rVV10, with Löwdin's projections of the states", "program": "our DFT code", "known_error": "In our tests on 61 crystals, our DFT code and VASP agreed within 0.05 eV on a centre and 1 point on a share nine times in ten, but another choice of orbitals often changes a share by 10 to 60% of itself, and typically moves a centre by 0.1 eV, or by 0.3 for an early metal's d and 0.7 for a metal's p."}, "notes": ["Our DFT code projects the states on free atoms' orbitals, made orthogonal by Löwdin's method, and our own script averages over energy, so counts and shares are approximate.", "A shell's centre is the mean energy of the middle 80% of its filled states, over all its element's atoms, and its marks are the means around their 10% and 90% points. Its count includes its share of the bonds, so a formally empty shell has one too.", "Energies are from the valence-band top, and states are counted down to −12 eV. A shell may have gaps between its marks, so its centre is a mean and needn't be a level. Weight in a distant band can pull a mark far out, and the centre too.", "The shares of the highest filled and the lowest empty state are means over any states that are degenerate with them. Those within 0.3 eV can differ, since a flatter band nearby can outweigh that state.", "The rest of the states lies in shells that aren't named, such as most elements' outer s, or in no orbital, as between the atoms.", "These states are calculated without spin–orbit coupling, which would split I 5p.", "The remaining notes are on the crystal's structure and ground state.", "In a crystal of molecules, the gap in r²SCAN+rVV10 was typically 35 to 45% narrower than by G₀W₀ in our tests."], "caution": "Some of these results are doubtful; see the notes after them.", "values": {"filled_shells": {"C 2p": {"electrons_per_atom": 2.8, "centre_eV": -4.9, "lower_mark_eV": -9.3, "upper_mark_eV": -1.8}, "H 1s": {"electrons_per_atom": 0.7, "centre_eV": -5.23, "lower_mark_eV": -10.7, "upper_mark_eV": -3.0}, "N 2p": {"electrons_per_atom": 3.1, "centre_eV": -4.65, "lower_mark_eV": -10.2, "upper_mark_eV": -1.2}, "I 5p": {"electrons_per_atom": 4.8, "centre_eV": -1.74, "lower_mark_eV": -4.9, "upper_mark_eV": -0.4}}, "shares_within_0.3_eV_of_the_valence_band_top_percent": {"I 5p": 61, "C 2p": 23, "N 2p": 15, "the rest": 1}, "shares_within_0.3_eV_of_the_conduction_band_bottom_percent": {"I 5p": 35, "C 2p": 23, "N 2p": 19, "H 1s": 1, "the rest": 22}, "shares_of_the_highest_filled_state_percent": {"I 5p": 64, "C 2p": 22, "N 2p": 13, "the rest": 1}, "shares_of_the_lowest_empty_state_percent": {"I 5p": 47, "C 2p": 24, "N 2p": 3, "H 1s": 1, "the rest": 25}}, "structure": {"cell": {"a": 7.202, "b": 7.403, "c": 7.956, "alpha": 82.43, "beta": 81.03, "gamma": 67.89}, "sites": [["C", "2i", 0.0866, 0.064, 0.2745], ["C", "2i", 0.1092, 0.8005, 0.7209], ["C", "2i", 0.2432, 0.4337, 0.7048], ["C", "2i", 0.2707, 0.3434, 0.886], ["H", "2i", 0.131, 0.3284, 0.9495], ["H", "2i", 0.194, 0.3498, 0.6306], ["H", "2i", 0.3138, 0.4331, 0.9595], ["H", "2i", 0.3816, 0.4475, 0.6372], ["H", "2i", 0.389, 0.1986, 0.8853], ["N", "2i", 0.0886, 0.6295, 0.7055], ["N", "2i", 0.105, 0.3442, 0.2992], ["N", "2i", 0.212, 0.1572, 0.2874], ["I", "2i", 0.1731, 0.7672, 0.2573], ["I", "2i", 0.3818, 0.8341, 0.7184]], "relaxed_in": "r²SCAN+rVV10", "starting_structure": "a measured one from the Crystallography Open Database"}, "ground_state": {"method": "r²SCAN+rVV10", "program": "our DFT code", "energy_above_hull_meV_per_atom": 389, "magnetic_order": "none"}, "notes_on_the_results": {"notes": ["What a shell has below the lowest energy that is counted, as in the 2s bands of N, O and F, is left out, so its count can be short. That limit may run through a band here, so the marks and centres of H 1s and N 2p may depend on it."]}, "run_times": {"this_property": ["Our DFT code, r²SCAN+rVV10 single point with density of states (28 atoms, 4×4×4 k-mesh, 504-point k-mesh for the density of states): 60 s on 16 vCPUs (AMD EPYC)."]}}